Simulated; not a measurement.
{"formula": "ThRhSb", "space_group": "F-43m", "property": "Seebeck coefficient against doping and temperature", "of": {"carriers": "holes"}, "method": {"name": "Boltzmann equation at a constant relaxation time, on r²SCAN's bands with spin–orbit coupling and without rVV10", "program": "The DFT code and BoltzTraP2 26.3.1", "known_error": "In our tests on 18 doped crystals with gaps under 1 eV in r²SCAN, it missed 76 measured coefficients by 24 μV/K in the median, and nine in ten by under 100."}, "notes": ["BoltzTraP2 interpolated the bands from 216 k-points that symmetry leaves distinct, and misses further points near the edges by about 2 meV.", "In an intermetallic compound of a transition metal, HSE06 can make the gap far too wide.", "Each mass is that of one parabolic band with as many holes and the same conductivity or Seebeck coefficient. Those are of the holes alone, and count the undoped crystal's own among them.", "While one sign of carrier conducts, the coefficient depends on how the relaxation time changes with energy, and not on its length. The second set of values has scattering in proportion to the density of states, which in doped crystals missed measurements by more, nearly always falling short, and sometimes had the wrong sign.", "Doping only moves the Fermi level in the static crystal's bands, which is crude at 10²¹ per cm³. Phonon drag and polarons are left out, and whether the crystal can be so doped or so heated isn't calculated.", "The remaining notes are on the crystal's structure and ground state.", "Without spin–orbit coupling, a narrow gap in r²SCAN+rVV10 of a compound of Sb, Te, Hg or Tl can be too wide as well as too narrow."], "caution": "Some of these results are doubtful; see the notes after them.", "values": {"net_doping_per_cm3": [1e+18, 1e+19, 1e+20, 1e+21], "seebeck_coefficient_microvolt_per_K": {"300 K": [557, 364, 194, 84], "600 K": [701, 505, 314, 158], "900 K": [169, 555, 391, 212]}, "seebeck_coefficient_with_scattering_by_density_of_states_microvolt_per_K": {"300 K": [429, 238, 97, 13], "600 K": [572, 377, 193, 53], "900 K": [-9, 422, 268, 101]}, "conductivity_over_relaxation_time_1e18_per_ohm_m_s": {"300 K": [0.056, 0.56, 5.3, 44], "600 K": [0.045, 0.45, 4.4, 37], "900 K": [0.1, 0.36, 3.4, 30]}, "undoped_seebeck_coefficient_microvolt_per_K": {"600 K": -100, "900 K": -76}, "undoped_seebeck_coefficient_with_scattering_by_density_of_states_microvolt_per_K": {"600 K": -184, "900 K": -208}, "undoped_conductivity_over_relaxation_time_1e18_per_ohm_m_s": {"600 K": 0.0028, "900 K": 0.1}, "undoped_carriers_of_each_sign_per_cm3": {"600 K": 2.7e+16, "900 K": 1.3e+18}, "fermi_level_below_the_valence_band_top_eV": {"300 K": [-0.09, -0.03, 0.04, 0.17], "600 K": [-0.26, -0.14, -0.02, 0.13], "900 K": [-0.43, -0.3, -0.12, 0.08]}, "conductivity_mass_in_electron_masses": {"300 K": [0.5, 0.5, 0.54, 0.65], "600 K": [0.63, 0.63, 0.65, 0.76], "900 K": [0.82, 0.82, 0.83, 0.93]}, "seebeck_mass_in_electron_masses": {"300 K": [1.6, 1.7, 2.0, 2.9], "600 K": [2.5, 2.5, 2.7, 3.3], "900 K": [3.2, 3.2, 3.2, 3.5]}, "highest_power_factor_over_relaxation_time_1e10_W_per_m_K2_s": {"300 K": 31, "600 K": 93, "900 K": 140}, "doping_at_that_power_factor_per_cm3": {"300 K": 1e+21, "600 K": 1e+21, "900 K": 1e+21}, "seebeck_coefficient_at_that_power_factor_microvolt_per_K": {"300 K": 84, "600 K": 158, "900 K": 212}, "with_a_coefficient_of_at_least_100_microvolt_per_K": {"highest_power_factor_over_relaxation_time_1e10_W_per_m_K2_s": {"300 K": 29}, "doping_at_that_power_factor_per_cm3": {"300 K": 6e+20}, "seebeck_coefficient_at_that_power_factor_microvolt_per_K": {"300 K": 101}}, "gap_of_these_bands_eV": 0.9}, "structure": {"cell": {"a": 6.679}, "sites": [["Th", "4a", 0, 0, 0], ["Rh", "4c", 0.25, 0.25, 0.25], ["Sb", "4b", 0.5, 0.5, 0.5]], "relaxed_in": "r²SCAN+rVV10", "starting_structure": "a calculated one from the Materials Project"}, "ground_state": {"method": "r²SCAN+rVV10", "program": "dft", "energy_above_hull_meV_per_atom": 0, "magnetic_order": "none"}, "notes_on_the_results": {"notes": ["The undoped crystal's own electrons and holes change the coefficient by 10 μV/K or more up to 10¹⁹ per cm³ at 900 K, and the second set's often at heavier doping and lower temperature too. Those values hang on the gap, and on giving electrons and holes the same relaxation time. HSE06 gives these bands a gap of 1.15 eV.", "The bands have a gap of 0.90 eV, against a gap of 0.92 eV without spin–orbit coupling. r²SCAN puts empty f bands too low and filled ones too high, so these results would be unreliable if the narrow f bands of Th lay near a band edge, which this calculation doesn't tell.", "Within 0.3 eV of their top, the valence bands have maxima at Γ (one valley, shared by 2 bands), at W (6 valleys, in one spin–orbit branch, 0.03 eV lower), at Γ (one valley, 0.09 eV lower), at X (3 valleys, 0.12 eV lower) and further off at other points. Valleys with a barrier of under 15 meV between them count as one. Where the coupling parts the spins, a valley that is named for a point may lie beside it.", "The undoped values hang on the gap, and the coefficient above all on the assumption that electrons and holes have the same relaxation time. At 600 K they hold only for a perfect crystal, since a real one's defects can outnumber so few carriers. At 300 K the gap is too wide for the sums to give them.", "The highest power factor is sought among the dopings of 10¹⁷ to 10²¹ per cm³ that give the coefficient the carriers' own sign, and leave the Fermi level within 0.5 eV of the gap. At 300, 600 and 900 K it is still rising at one of those limits. At 300 K its coefficient is under 100 μV/K in size, so the carriers' own conduction of heat would leave a poor thermoelectric."]}, "run_times": {"this_property": ["r²SCAN single point, 2 runs (3 atoms): 4 s (5×5×5 k-mesh) and 6 s (8×8×8 k-mesh) on 4 vCPUs (AMD EPYC).", "r²SCAN single point with band energies, 2 runs (3 atoms, 7×7×7 k-mesh): 6 s (bands at 8 k-points) and 7 s (bands at 72 k-points) on 4 vCPUs (AMD EPYC).", "r²SCAN+SOC single point with band energies, 4 runs (3 atoms, 6×6×6 k-mesh): from 7 s (bands at 11 k-points) to 20 s (bands at 102 k-points) on 4 vCPUs, summing to 51 s.", "BoltzTraP2, band interpolation and Boltzmann transport (3 atoms, 14 bands, 216 irreducible k-points): 19 s on 4 vCPUs (AMD EPYC).", "BoltzTraP2, band interpolation and search for valleys (3 atoms, 14 bands, 216 irreducible k-points): 23 s on 4 vCPUs (AMD EPYC).", "Together these used 7.7 vCPU-minutes."]}}